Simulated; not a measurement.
{"film": "amorphous In–Ga–Zn oxide (In:Ga:Zn = 5:1:6)", "defect": "an oxygen vacancy", "method": "Plane-wave PAW DFT in VASP 6.6.1, with the potentials In_d, Ga_d_GW, Zn, O and H, at 450 eV, in a periodic amorphous cell of about 72 metal atoms, made self-consistent at the one k-point (¼, ¼, ¼). Each run begins with a rough one in PBEsol, which in a charged cell gives a BRMIX warning, as it starts from neutral atoms. Every run is a single point at a structure that r²SCAN relaxed in our DFT code, in a cell that a learned potential had quenched. A defect's structure is a minimum from a search about one site. It needn't be the lowest there, nor its charge the stable one. The cell has one defect for about 100 O, and a uniform background cancels any charge. Its O are matched to the perfect film's by the least movement, which also names any vacant site, and a distance from the defect is from the nearest of that site and its H. r²SCAN and LAK are meta-GGAs, and HSE06 is a screened hybrid. A quadrupole coupling, as NMR sees it, is C_Q = eQV_zz/h, where V_zz is the largest principal value in size of the electric field gradient at the nucleus, with the atoms at rest and no spin. η is that tensor's asymmetry, from 0 to 1, and near 1 the sign of C_Q means little. Q is 2.85783 for ²H, −25.58 for ¹⁷O, 772 for ¹¹⁵In, 107 for ⁷¹Ga and 122 for ⁶⁷Zn, in mb (Pyykkö, Mol. Phys. 116, 1328, 2018), the last good to 8%. The cores are frozen, so their polarisation is left out. The atoms described are any H, any hydroxyl's O, the nearest metal to any H on metal and, where electrons are trapped, the nearby metal or pair of metals whose spheres gain most s electrons in r²SCAN. Beside an H, those must also match the metals that hold the electrons in our DFT code. If that leaves no O or no metal, the most changed one is added, which is that within 4 Å whose 1s level the defect moves most, up or down. In, Ga and Zn count as bonded to O within 2.65, 2.35 and 2.5 Å, and to H within 2.45, 2.2 and 2.25, and H to O within 1.3.", "film's_making": "The film is modelled by 7 cubic, periodic and stoichiometric cells of 162 atoms, with no surface and no hydrogen of their own. A learned potential cooled each from a melt, at 10 K/ps from 1,900 to 700 K, at no pressure. 1 more of this film's cells was dropped for beginning to crystallise. r²SCAN relaxed the cells to zero pressure, though a cube keeps a shear stress of about 1 GPa, and aged them: it put a vacancy (neutral, and +2) or a proton at each O, or a hydride beside each metal atom, relaxed, undid that and relaxed again, and kept any form that was over 0.04 eV lower with no O–O or metal–metal bond. A wider search can still find lower ones. A sputtered or ALD film isn't made so, and its structure may differ.", "known_errors": "Against PySCF's r²SCAN with all electrons in 11 small molecules, the gradients at In, Ga and Zn were on average 10 to 12% too small with the usual potentials, and 2 to 4% with semicore ones, which free the next s and p shells. With either they were about 4% too small at O, and 3% too large at H. In four cells of amorphous InGaZnO₄, semicore potentials raised In's by 10%, Ga's by 9% and Zn's by 4%. No value here is corrected for that. In five defects' cells with the usual potentials, a cutoff of 600 eV or four k-points moved an element's in r²SCAN by under 1% on average. No larger cell was tried, and no second code has repeated a film.", "lab_check": "Against seven measured couplings of Zn, Ga and O in crystalline oxides and hydroxides, r²SCAN's median miss was 20%, which misses our bar of 15%, LAK's 20% and HSE06's 18%. r²SCAN's were 20 to 26% too small at three Ga, 43% at the one Zn, and up to 17% too large at three O. With semicore potentials, which we tried afterwards, its median miss was 18%. We found none at In or H, or in a film.", "series": "Quadrupole couplings: oxygen vacancies in amorphous In–Ga–Zn oxide (In:Ga:Zn = 5:1:6)", "cell": {"name": "cell 5, site 148", "atoms_with_no_defect": "In30 Ga6 Zn36 O90", "side_Å": 12.78, "film's_density_g/cm³": 6.14}, "charge": "+2", "metals_about_the_vacant_site_in_the_perfect_film": "In2Zn2", "atoms_within_4_Å_of_the_defect_or_described_below,_by_their_numbers_in_this_cell,_xyz_in_Å": "the vacant site: 0.00 0.00 0.00; O 147: 1.38 0.35 0.97; Zn 68: 0.47 2.11 0.39; In 26: 1.94 -1.01 -0.48; Zn 38: 0.34 -0.49 2.48; In 19: -2.12 -0.37 -1.41; O 140: 0.49 2.30 -1.68; O 107: -0.75 0.07 -2.80; O 132: 0.90 -2.76 -0.49; O 148: -1.57 -0.15 2.52; O 151: 1.92 -0.45 -2.46; O 128: -3.20 0.43 0.17; O 91: -1.25 2.96 0.49; Ga 30: 0.93 1.05 -3.00; O 111: -2.03 -2.38 -1.14; O 122: 1.06 -2.32 2.44; Ga 31: 3.02 1.33 1.55; O 114: 2.15 2.92 0.77; O 152: 0.07 2.27 2.96; Ga 34: 0.73 -3.60 1.13; Zn 40: -2.98 2.18 1.11", "nuclei": [{"nucleus": "¹⁷O of atom 147", "is": "the most changed O within 4 Å", "neighbours_(and_how_many_O_each_metal_has)": "Ga at 2.00 Å (5 O), Zn at 2.01 Å (4 O), In at 2.06 Å (4 O), Zn at 2.06 Å (4 O)", "from_the_defect_Å": 1.72, "in_the_perfect_film": "Ga at 1.84 Å (5 O), Zn at 1.99 Å (5 O), Zn at 2.06 Å (5 O), In at 2.11 Å (5 O)", "moved_from_there_Å": 1.08, "in_the_perfect_film_in_r²SCAN": {"C_Q_MHz": 2.5, "η": 0.23}, "C_Q_MHz": {"r²SCAN": 2.2, "LAK": 2.16, "HSE06": 2.29}, "η": {"r²SCAN": 0.92, "LAK": 0.82, "HSE06": 0.98}}, {"nucleus": "¹¹⁵In of atom 26", "is": "the most changed metal within 4 Å", "neighbours": "O at 2.04, 2.04, 2.06 and 2.06 Å; nearest metal Ga at 3.16 Å", "from_the_defect_Å": 2.24, "in_the_perfect_film": "O at 2.07, 2.11, 2.12, 2.12 and 2.14 Å; nearest metal Zn at 3.13 Å", "moved_from_there_Å": 0.15, "in_the_perfect_film_in_r²SCAN": {"C_Q_MHz": 160, "η": 0.86}, "C_Q_MHz": {"r²SCAN": -73, "LAK": -73, "HSE06": -78}, "η": {"r²SCAN": 0.26, "LAK": 0.28, "HSE06": 0.27}}], "other_atoms_within_4_Å": {"columns": "the atom (and its neighbours), its distance from the defect in Å, C_Q in MHz in the perfect film in r²SCAN, the same here in r²SCAN, LAK and HSE06, and η here in r²SCAN", "rows": ["Zn 68 (4 O) 2.20 24.8 -25.6 -25.9 -26.8 0.05", "Zn 38 (4 O, was 5 O) 2.55 -23.0 13.3 13.6 13.6 0.75", "In 19 (4 O) 2.57 -180 266 263 286 0.93", "O 140 (InGaZn2) 2.89 -3.89 -3.24 -3.08 -3.43 0.69", "O 107 (In2Ga, was In3) 2.90 4.61 5.63 5.19 5.89 0.73", "O 132 (In2Ga) 2.95 4.54 5.02 4.70 5.25 0.16", "O 148 (InGaZn) 2.98 4.61 4.92 4.69 5.06 0.22", "O 151 (InGa2) 3.16 4.35 5.93 5.54 6.17 0.04", "O 128 (In3Zn) 3.24 1.80 3.80 3.59 3.87 0.34", "O 91 (In2Zn2) 3.25 2.50 2.06 1.86 2.23 0.31", "Ga 30 (5 O, was 4 O) 3.31 -10.3 -12.9 -13.2 -13.7 0.13", "O 111 (InZn2) 3.33 4.17 5.40 5.06 5.61 0.54", "O 122 (InGaZn2) 3.53 -3.07 -2.15 -2.02 -2.28 0.72", "Ga 31 (5 O) 3.65 12.4 18.3 18.4 18.9 0.29", "O 114 (GaZn3) 3.71 -2.51 -1.93 -1.78 -2.01 0.61", "O 152 (InGaZn) 3.73 3.37 3.12 2.98 3.31 0.78", "Ga 34 (4 O) 3.84 6.0 -7.7 -7.8 -7.9 0.70", "Zn 40 (4 O) 3.86 16.0 15.4 15.7 15.6 0.78"]}, "run_times": ["r²SCAN ground state, with core levels and field gradients, in VASP, 2 runs (161 to 162 atoms): 504 to 607 s each on 16 vCPUs (Intel Xeon).", "LAK ground state, with core levels and field gradients, in VASP (161 atoms): 930 s on 16 vCPUs (AMD EPYC).", "HSE06 ground state, with core levels and field gradients, in VASP (161 atoms): 3,013 s on 16 vCPUs (AMD EPYC)."]}